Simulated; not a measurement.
{"formula": "WSe2", "space_group": "P6_3/mmc", "property": "the optical frequencies, with the atoms that move in each", "method": {"name": "lattice dynamics at Γ, starting from the crystal as relaxed in r²SCANh", "program": "our DFT code", "run_in": "r²SCANh", "as_run": ["Our DFT code calculated the vibrations at Γ by perturbation theory in r²SCANh, for the relaxed crystal."], "in_general": "The harmonic frequencies at the zone centre of the primitive cell are calculated in the ground state's own method and magnetic order, for a metal or an insulator. They leave out the longitudinal shift, anharmonicity and the rest of the zone, so they can't show that a crystal is stable. Against 15 or more crystals' measurements, r²SCAN's and HSE06's highest frequency was typically 2 or 3% off, more if soft. Our DFT code gives the force constants, or VASP the forces on displaced atoms, from which our own scripts take them. The scripts impose the crystal's symmetry and the acoustic sum rule, and find the modes."}, "notes": ["Our DFT code calculated the vibrations at Γ by perturbation theory in r²SCANh, for the relaxed crystal."], "caution": "Some of these results are doubtful; see the notes after them.", "structure": {"cell": {"a": 3.303, "c": 13.731}, "sites": [["W", "2c", "1/3", "2/3", 0.25], ["Se", "4f", "1/3", "2/3", 0.6293]], "relaxed_in": "r²SCANh", "starting_structure": "a measured one from the Crystallography Open Database"}, "values": {"lowest_optical_vibration_at_Γ_in_cm⁻¹": 15, "highest_vibration_at_Γ_without_the_longitudinal_shift_in_cm⁻¹": 315}, "notes_on_the_results": {"notes": ["Optical vibrations at Γ in cm⁻¹, each with the element that has the largest share of its kinetic energy: 15 (×2, 54% W), 23 (54% W), 177 (×2, 100% Se), 178 (×2, 100% Se), 252 (×2, 54% Se), 252 (×2, 54% Se), 255 (100% Se), 256 (100% Se), 314 (54% Se), 315 (54% Se). In a polar crystal these are the transverse frequencies.", "The lowest frequency is too near zero to tell whether the crystal would distort, since for such a vibration a real one under 20 cm⁻¹ can't be told from an imaginary one.", "Each element's frequency in cm⁻¹, if one of its atoms moved in every primitive cell, all in step, with the other atoms held, as a root mean square over sites and directions: W 187 and Se 204. That leaves out the forces between an atom and its own copies, the nearest 3.3 Å away, so an atom that moved alone could be far faster. The root mean square of all the frequencies at Γ, with the three acoustic ones as zero, is 199 cm⁻¹."], "on_the_method": {"caveats": ["The lowest frequency is too near zero to tell whether the crystal would distort, since for such a vibration a real one under 20 cm⁻¹ can't be told from an imaginary one."]}}, "run_times": {"this_calculation": ["Our DFT code, r²SCANh DFPT Γ-point phonons with their ground state (6 atoms, 128 k-points): 2.5 min on 32 vCPUs (Intel Xeon)."]}}